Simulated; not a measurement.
{"formula": "V2Co2Pt", "space_group": "P4/mbm", "property": "Bader charges", "method": {"name": "r²SCAN, with Bader's analysis of the density", "program": "our DFT code", "known_error": "In our tests on over 100 crystals, our DFT code's and VASP's mean charges of an element differed by 0.01 e in the median, and by about 0.3 e at most, in perchlorates, where our DFT code's match a calculation with all the electrons."}, "notes": ["A Bader charge is not an oxidation state: in a salt it's usually smaller, and in an alloy it also counts how the atoms share the space.", "Our own script averages the atoms' charges, and gives any maximum of the density on a bond between two like atoms of a non-metal or metalloid to those atoms.", "Electrons between the atoms, as in an electride, count as an atom's unless the density has a maximum there.", "The values leave out spin–orbit coupling.", "The remaining notes are on the crystal's structure and ground state.", "r²SCAN puts the magnetic metals Cr, Fe and Co too low in energy beside many of their compounds, so one that has been made can seem unstable, most of all where that element is among its competing phases.", "r²SCAN can give a metal moments that are too large, or that the real one lacks, and can choose the wrong order."], "values": {"mean_charges_e": {"V": 1.15, "Co": -0.66, "Pt": -0.99}, "mean_basin_volumes_Å3": {"V": 9.1, "Co": 12.2, "Pt": 18.5}}, "structure": {"cell": {"a": 6.658, "c": 2.76}, "sites": [["V", "4g", 0.1705, 0.6705, 0], ["Co", "4h", 0.3709, 0.8709, 0.5], ["Pt", "2b", 0, 0, 0.5]], "relaxed_in": "r²SCAN", "starting_structure": "a calculated one from the Alexandria database"}, "ground_state": {"method": "r²SCAN", "program": "our DFT code", "energy_above_hull_meV_per_atom": 84, "magnetic_order": "antiferromagnetic"}, "run_times": {"this_property": ["Our DFT code, r²SCAN single point with Bader charges (10 atoms, 704 k-points, spin-polarised): 83 s on 16 vCPUs (AMD EPYC)."]}}